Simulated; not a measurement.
{"formula": "Cs2TlAg2Br7", "space_group": "I4/mmm", "property": "Bader charges", "method": {"name": "r²SCAN+rVV10, with Bader's analysis of the density", "program": "our DFT code", "known_error": "In our tests on over 100 crystals, our DFT code's and VASP's mean charges of an element differed by 0.01 e in the median, and by about 0.3 e at most, in perchlorates, where our DFT code's match a calculation with all the electrons."}, "notes": ["Sites are numbered by element in the order of the structure's list, and are given only where an element's atoms differ by 0.05 e or more.", "A Bader charge is not an oxidation state: in a salt it's usually smaller, and in an alloy it also counts how the atoms share the space.", "Our own script averages the atoms' charges, and gives any maximum of the density on a bond between two like atoms of a non-metal or metalloid to those atoms.", "Electrons between the atoms, as in an electride, count as an atom's unless the density has a maximum there.", "The values leave out spin–orbit coupling."], "caution": "The crystal's structure or ground state is in some doubt; see the notes after the results.", "structure": {"cell": {"a": 5.347, "c": 27.704}, "sites": [["Cs", "4e", 0, 0, 0.1786], ["Tl", "2a", 0, 0, 0], ["Ag", "4e", 0, 0, 0.4048], ["Br", "2b", 0, 0, 0.5], ["Br", "4e", 0, 0, 0.3079], ["Br", "8g", 0, 0.5, 0.0875]], "relaxed_in": "r²SCAN+rVV10", "starting_structure": "a calculated one from the Alexandria database"}, "values": {"mean_charges_e": {"Cs": 0.85, "Tl": 0.76, "Ag": 0.64, "Br": -0.53}, "charges_of_unlike_sites_e": {"Br1": -0.39, "Br2": -0.67, "Br3": -0.5}, "mean_basin_volumes_Å3": {"Cs": 38.7, "Tl": 31.9, "Ag": 16.8, "Br": 35.0}}, "ground_state": {"method": "r²SCAN+rVV10", "program": "our DFT code", "energy_above_hull_meV_per_atom": 40, "magnetic_order": "none"}, "notes_on_the_results": {"notes": ["The basins leave out 2% of the cell, where the density is under 0.001 electrons per bohr³.", "The remaining notes are on the crystal's structure and ground state.", "In our runs, under 1% of the halogen-rich crystals that began from a measured structure were metals without moments. So the real crystal may distort, split its valences or take moments, and have a gap, though HSE06 seldom opened one in such a metal's own structure."]}, "run_times": {"this_property": ["Our DFT code, r²SCAN+rVV10 single point with Bader charges (12 atoms, 243 k-points): 18 s on 16 vCPUs (Intel Xeon)."]}}